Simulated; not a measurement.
{"formula": "Ti6CS2", "space_group": "C2/m", "property": "optical response and colour of a metal", "method": {"name": "r²SCAN", "program": "dft", "known_error": "In our tests on 21 metals, its reflectance near 633 nm missed the measured one by 4 percentage points in the median, but by 19 to 28 in copper, TiN and AuAl₂, and in an earlier test by 38 in VN."}, "notes": ["The spectrum is that of independent particles, without local fields or spin–orbit coupling. The free electrons' damping isn't calculated, but taken as 0.1 eV. The transitions between bands are smeared by 0.1 eV, and their lifetimes, which would smooth peaks and dips, are left out.", "A reflectance is a flat surface's at normal incidence, and the colour is that of its mirror reflection in daylight. They and ε are means over polarisations. The film is free-standing and has that mean ε, and the sunlight is AM1.5G. The sphere is far smaller than the wavelength, and a value for a range is a mean over photon energy.", "The lowest plasmon is taken as the first energy at which ε₁ rises through zero with an ε₂ under 2, or under 5 if that zero is sharp. The strongest peak of energy loss can lie far higher. Over 8 eV ε₁ often grazes zero, so the plasmon can be many eV wide, and another zero could have counted. Its energy hasn't been tested against measurement."], "values": {"unscreened_plasma_energy_of_free_electrons_eV": 2.79, "least_unscreened_plasma_energy_over_polarisations_eV": 2.27, "polarisation_of_plasmon_and_onset": "in the direction in which the crystal conducts best", "lowest_plasmon_eV": 20.87, "interband_onset_eV": null, "reflectance_percent": {"450 nm": 50, "550 nm": 53, "633 nm": 54, "650 nm": 55}, "permittivity_at_633_nm": {"ε1": 0.2, "ε2": 21}, "interband_ε2": {"0.5 eV": 66, "0.75 eV": 48, "1 eV": 36, "1.25 eV": 31, "1.5 eV": 28, "2 eV": 21, "3 eV": 13, "5 eV": 9.1}, "colour_CIELAB": {"L*": 78, "a*": 0, "b*": 3, "C*": 3}, "sunlight_absorbed_by_an_opaque_piece_percent": 43, "daylight_through_a_10_nm_film_percent": 24, "width_of_hyperbolic_range_eV": 0.0, "absorption_of_a_small_sphere_in_water_um2_per_um3": {"400 to 700 nm": 15, "700 to 1350 nm": 4.7}, "mean_interband_ε2_from_800_to_2500_nm": 40}, "structure": {"cell": {"a": 10.017, "b": 3.221, "c": 7.702, "beta": 90.9}, "sites": [["Ti", "4i", 0.0539, 0, 0.7377], ["Ti", "4i", 0.3554, 0, 0.5585], ["Ti", "4i", 0.365, 0, 0.9498], ["C", "2a", 0, 0, 0], ["S", "4i", 0.2545, 0, 0.2508]], "relaxed_in": "r²SCAN", "starting_structure": "a calculated one from the Alexandria database"}, "ground_state": {"method": "r²SCAN", "program": "dft", "energy_above_hull_meV_per_atom": 10, "magnetic_order": "none"}, "notes_on_the_results": {"notes": ["The free electrons' plasma energy is 2.79 eV (3.3 along b, 2.7 nearly perpendicular to the ab plane and 2.3 at 9° from a). The plasmon is given for light polarised in the direction in which the crystal conducts best. That polarisation's ε₁ first rises through zero at 1.35 eV, but with an ε₂ of 27 that is too damped to count as a plasmon. The lowest zero that is sharp, or has little loss, is the plasmon at 20.87 eV.", "For light polarised in the direction in which the crystal conducts best, the ε₂ of the transitions between bands is already over 1 at 0.3 eV, the lowest energy that is looked at, so no onset is given. A clear window, in which it stays under 1 just above the plasmon, is looked for only where the plasmon lies under 5 eV.", "At 633 nm, by axis, ε is −0.70 + 25i at 3° from a, −0.59 + 20i along b and 1.9 + 19i nearly perpendicular to the ab plane. Depending on the polarisation, the reflectance runs from 51 to 58%, a contrast of 7 points.", "The absorption of a small sphere of it in water has no strong, clear peak between 0.5 and 5 eV, but rises to 54 μm² per μm³ by 5 eV. The sphere's plasmon needs ε₁ near −3.5 and a small ε₂.", "From 1.45 eV to 5.58 eV, ε₁ is negative for one polarisation and positive for another, and that is the widest of several such stretches. But to count as hyperbolic it has to be larger in size than ε₂ in both, and no such range is 0.05 eV wide. Within that stretch it comes nearest at 2.69 eV, where ε is −3.2 + 16i along b and 3.3 + 16i at 20° from c."]}, "run_times": {"this_property": ["r²SCAN single point with independent-particle optics (9 atoms, 588 k-points, 294-point k-mesh for the optics, 114 bands, k·p interpolation between the k-points): 32 s on 16 vCPUs (AMD EPYC)."]}}